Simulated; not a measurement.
{"series": "Core levels after adsorption of Hf(NEtMe)4 on Si(100)", "what_changes": "how the surface is ended", "about": "These values are gathered from the members' own records, and the series may have further members that aren't given here. A pair of members is compared in the methods that have both. The methods disagree on it if two put it in opposite orders, each by more than any stated margin, and it's otherwise too close to tell if one is within that margin. Signs are counted likewise. A percentage is null where the mean size is within the margin. Agreement between methods doesn't show that they're right.", "quantities": [{"quantity": "Hf 4f7/2 binding energy from the clean face's vacuum level, in eV", "methods_and_checks": ["Plane-wave PAW DFT in VASP 6.6.1, as the difference of total energies with and without a core hole, corrected on a surface for the hole's periodic images. Each functional takes the same structure, which r²SCAN+rVV10 in our DFT code relaxed, mostly from a learned potential's proposal. Each element's binding energies are tied to one measured line, so the functionals' agreement on their size shows little, and it's their changes between members that test them. The runs have a frozen core, and on our test molecules r²SCAN's 2p shifts of Al, Si, P and S were on average 6 to 7% larger than all-electron PySCF's, by up to 0.6 eV, and some metals' were off by as large a share or more. A small shift whose initial- and final-state parts nearly cancel can be off by a larger one. A member with unlike atoms of an element gives the sort that its note names. Unless the quantity names an element, that atom can be of another element from one member to the next, as the one that binds comes first. Outside metals each face has its own zero, its vacuum level, so a change of binding energy between faces includes that of their potentials, and spectra wouldn't show it as it stands. Members can differ in their site and coverage, and their own records have the known errors."], "members": [{"member": "bare Si(100), with buckled dimers (p(2×2))", "note": "4f7/2 of Hf in Hf(NEtMe)4, bonded to 4 N, and to 2 Si of the surface; its own record has a doubt; its sort is unchecked against measurements. Its energy was slow to settle, probably as electrons drifted into a level that the hole pulls down, so every functional's value may include some or all of that transfer.", "HSE06": 21.14, "PBEsol": 20.79}, {"member": "Si(100)-(2×1), with one OH and one H on each dimer, and every OH on the same side of the row", "note": "4f7/2 of Hf in Hf(NEtMe)4, bonded to 4 N, and to O of the surface; its sort is unchecked against measurements", "r²SCAN": 19.95, "HSE06": 19.94, "PBEsol": 19.64}]}, {"quantity": "shift from free Hf(NEtMe)4's Hf bonded to 4 N, in eV", "methods_and_checks": ["Plane-wave PAW DFT in VASP 6.6.1, as the difference of total energies with and without a core hole, corrected on a surface for the hole's periodic images. Each functional takes the same structure, which r²SCAN+rVV10 in our DFT code relaxed, mostly from a learned potential's proposal. Each element's binding energies are tied to one measured line, so the functionals' agreement on their size shows little, and it's their changes between members that test them. The runs have a frozen core, and on our test molecules r²SCAN's 2p shifts of Al, Si, P and S were on average 6 to 7% larger than all-electron PySCF's, by up to 0.6 eV, and some metals' were off by as large a share or more. A small shift whose initial- and final-state parts nearly cancel can be off by a larger one. A member with unlike atoms of an element gives the sort that its note names. Unless the quantity names an element, that atom can be of another element from one member to the next, as the one that binds comes first. Outside metals each face has its own zero, its vacuum level, so a change of binding energy between faces includes that of their potentials, and spectra wouldn't show it as it stands. Members can differ in their site and coverage, and their own records have the known errors."], "members": [{"member": "bare Si(100), with buckled dimers (p(2×2))", "note": "4f7/2 of Hf in Hf(NEtMe)4, bonded to 4 N, and to 2 Si of the surface; counted from free Hf(NEtMe)4's Hf bonded to 4 N; its own record has a doubt; its sort is unchecked against measurements. Its energy was slow to settle, probably as electrons drifted into a level that the hole pulls down, so every functional's value may include some or all of that transfer.", "HSE06": 1.02, "PBEsol": 0.93}, {"member": "Si(100)-(2×1), with one OH and one H on each dimer, and every OH on the same side of the row", "note": "4f7/2 of Hf in Hf(NEtMe)4, bonded to 4 N, and to O of the surface; counted from free Hf(NEtMe)4's Hf bonded to 4 N; its sort is unchecked against measurements", "r²SCAN": -0.19, "HSE06": -0.19, "PBEsol": -0.22}]}, {"quantity": "N 1s binding energy from the clean face's vacuum level, in eV", "methods_and_checks": ["Plane-wave PAW DFT in VASP 6.6.1, as the difference of total energies with and without a core hole, corrected on a surface for the hole's periodic images. Each functional takes the same structure, which r²SCAN+rVV10 in our DFT code relaxed, mostly from a learned potential's proposal. Each element's binding energies are tied to one measured line, so the functionals' agreement on their size shows little, and it's their changes between members that test them. The runs have a frozen core, and on our test molecules r²SCAN's 2p shifts of Al, Si, P and S were on average 6 to 7% larger than all-electron PySCF's, by up to 0.6 eV, and some metals' were off by as large a share or more. A small shift whose initial- and final-state parts nearly cancel can be off by a larger one. A member with unlike atoms of an element gives the sort that its note names. Unless the quantity names an element, that atom can be of another element from one member to the next, as the one that binds comes first. Outside metals each face has its own zero, its vacuum level, so a change of binding energy between faces includes that of their potentials, and spectra wouldn't show it as it stands. Members can differ in their site and coverage, and their own records have the known errors."], "members": [{"member": "bare Si(100), with buckled dimers (p(2×2))", "note": "1s of N in Hf(NEtMe)4, bonded to 2 C and Hf, and to Si of the surface; its sort is unchecked against measurements", "r²SCAN": 404.23, "HSE06": 404.27, "PBEsol": 404.29}, {"member": "Si(100)-(2×1), with one OH and one H on each dimer, and every OH on the same side of the row", "note": "1s of N in Hf(NEtMe)4, bonded to 2 C and Hf; its sort is unchecked against measurements", "r²SCAN": 402.33, "HSE06": 402.37, "PBEsol": 402.52}], "agreement": {"margin": 0.1, "all methods": {"on_each_member's_sign": {"agree": 2, "disagree": 0}, "on_each_pair's_order": {"agree": 1, "disagree": 0}}, "HSE06 against r²SCAN": {"on_each_member's_sign": {"agree": 2, "disagree": 0}, "on_each_pair's_order": {"agree": 1, "disagree": 0}, "mean_difference": 0.04, "mean_absolute_difference_as_percent_of_the_mean_size": 0.0, "mean_absolute_difference_in_changes_between_members_as_percent_of_their_mean_size": 0.0}, "PBEsol against r²SCAN": {"on_each_member's_sign": {"agree": 2, "disagree": 0}, "on_each_pair's_order": {"agree": 1, "disagree": 0}, "mean_difference": 0.125, "mean_absolute_difference_as_percent_of_the_mean_size": 0.0, "mean_absolute_difference_in_changes_between_members_as_percent_of_their_mean_size": 6.8}}}, {"quantity": "shift from free Hf(NEtMe)4's N bonded to 2 C and Hf, in eV", "methods_and_checks": ["Plane-wave PAW DFT in VASP 6.6.1, as the difference of total energies with and without a core hole, corrected on a surface for the hole's periodic images. Each functional takes the same structure, which r²SCAN+rVV10 in our DFT code relaxed, mostly from a learned potential's proposal. Each element's binding energies are tied to one measured line, so the functionals' agreement on their size shows little, and it's their changes between members that test them. The runs have a frozen core, and on our test molecules r²SCAN's 2p shifts of Al, Si, P and S were on average 6 to 7% larger than all-electron PySCF's, by up to 0.6 eV, and some metals' were off by as large a share or more. A small shift whose initial- and final-state parts nearly cancel can be off by a larger one. A member with unlike atoms of an element gives the sort that its note names. Unless the quantity names an element, that atom can be of another element from one member to the next, as the one that binds comes first. Outside metals each face has its own zero, its vacuum level, so a change of binding energy between faces includes that of their potentials, and spectra wouldn't show it as it stands. Members can differ in their site and coverage, and their own records have the known errors."], "members": [{"member": "bare Si(100), with buckled dimers (p(2×2))", "note": "1s of N in Hf(NEtMe)4, bonded to 2 C and Hf, and to Si of the surface; counted from free Hf(NEtMe)4's N bonded to 2 C and Hf; its sort is unchecked against measurements", "r²SCAN": 1.46, "HSE06": 1.44, "PBEsol": 1.33}, {"member": "Si(100)-(2×1), with one OH and one H on each dimer, and every OH on the same side of the row", "note": "1s of N in Hf(NEtMe)4, bonded to 2 C and Hf; counted from free Hf(NEtMe)4's N bonded to 2 C and Hf; its sort is unchecked against measurements", "r²SCAN": -0.42, "HSE06": -0.44, "PBEsol": -0.42}], "agreement": {"margin": 0.1, "all methods": {"on_each_member's_sign": {"agree": 2, "disagree": 0}, "on_each_pair's_order": {"agree": 1, "disagree": 0}}, "HSE06 against r²SCAN": {"on_each_member's_sign": {"agree": 2, "disagree": 0}, "on_each_pair's_order": {"agree": 1, "disagree": 0}, "mean_difference": -0.02, "mean_absolute_difference_as_percent_of_the_mean_size": 2.1, "mean_absolute_difference_in_changes_between_members_as_percent_of_their_mean_size": 0.0}, "PBEsol against r²SCAN": {"on_each_member's_sign": {"agree": 2, "disagree": 0}, "on_each_pair's_order": {"agree": 1, "disagree": 0}, "mean_difference": -0.065, "mean_absolute_difference_as_percent_of_the_mean_size": 6.9, "mean_absolute_difference_in_changes_between_members_as_percent_of_their_mean_size": 6.9}}}, {"quantity": "C 1s binding energy from the clean face's vacuum level, in eV", "methods_and_checks": ["Plane-wave PAW DFT in VASP 6.6.1, as the difference of total energies with and without a core hole, corrected on a surface for the hole's periodic images. Each functional takes the same structure, which r²SCAN+rVV10 in our DFT code relaxed, mostly from a learned potential's proposal. Each element's binding energies are tied to one measured line, so the functionals' agreement on their size shows little, and it's their changes between members that test them. The runs have a frozen core, and on our test molecules r²SCAN's 2p shifts of Al, Si, P and S were on average 6 to 7% larger than all-electron PySCF's, by up to 0.6 eV, and some metals' were off by as large a share or more. A small shift whose initial- and final-state parts nearly cancel can be off by a larger one. A member with unlike atoms of an element gives the sort that its note names. Unless the quantity names an element, that atom can be of another element from one member to the next, as the one that binds comes first. Outside metals each face has its own zero, its vacuum level, so a change of binding energy between faces includes that of their potentials, and spectra wouldn't show it as it stands. Members can differ in their site and coverage, and their own records have the known errors."], "members": [{"member": "bare Si(100), with buckled dimers (p(2×2))", "note": "1s of C in Hf(NEtMe)4, bonded to 2 H, N and C; the mean of 2 at 290.58 and 2 at 290.91 in r²SCAN; its sort is unchecked against measurements", "r²SCAN": 290.75, "HSE06": 290.75, "PBEsol": 290.69}, {"member": "Si(100)-(2×1), with one OH and one H on each dimer, and every OH on the same side of the row", "note": "1s of C in Hf(NEtMe)4, bonded to 3 H and N; its sort is unchecked against measurements", "r²SCAN": 289.78, "HSE06": 289.8, "PBEsol": 289.72}]}, {"quantity": "shift from free Hf(NEtMe)4's C bonded to 2 H, N and C, in eV", "methods_and_checks": ["Plane-wave PAW DFT in VASP 6.6.1, as the difference of total energies with and without a core hole, corrected on a surface for the hole's periodic images. Each functional takes the same structure, which r²SCAN+rVV10 in our DFT code relaxed, mostly from a learned potential's proposal. Each element's binding energies are tied to one measured line, so the functionals' agreement on their size shows little, and it's their changes between members that test them. The runs have a frozen core, and on our test molecules r²SCAN's 2p shifts of Al, Si, P and S were on average 6 to 7% larger than all-electron PySCF's, by up to 0.6 eV, and some metals' were off by as large a share or more. A small shift whose initial- and final-state parts nearly cancel can be off by a larger one. A member with unlike atoms of an element gives the sort that its note names. Unless the quantity names an element, that atom can be of another element from one member to the next, as the one that binds comes first. Outside metals each face has its own zero, its vacuum level, so a change of binding energy between faces includes that of their potentials, and spectra wouldn't show it as it stands. Members can differ in their site and coverage, and their own records have the known errors."], "members": [{"member": "bare Si(100), with buckled dimers (p(2×2))", "note": "1s of C in Hf(NEtMe)4, bonded to 2 H, N and C; the mean of 2 at -0.23 and 2 at 0.08 in r²SCAN; counted from free Hf(NEtMe)4's C bonded to 2 H, N and C; its sort is unchecked against measurements", "r²SCAN": -0.07, "HSE06": -0.11, "PBEsol": -0.14}, {"member": "Si(100)-(2×1), with one OH and one H on each dimer, and every OH on the same side of the row", "note": "1s of C in Hf(NEtMe)4, bonded to 2 H, N and C; counted from free Hf(NEtMe)4's C bonded to 2 H, N and C; its sort is unchecked against measurements", "r²SCAN": -0.74, "HSE06": -0.75, "PBEsol": -0.75}], "agreement": {"margin": 0.1, "all methods": {"on_each_member's_sign": {"agree": 1, "disagree": 0, "too_close_to_tell": 1}, "on_each_pair's_order": {"agree": 1, "disagree": 0}}, "HSE06 against r²SCAN": {"on_each_member's_sign": {"agree": 1, "disagree": 0, "too_close_to_tell": 1}, "on_each_pair's_order": {"agree": 1, "disagree": 0}, "mean_difference": -0.025, "mean_absolute_difference_as_percent_of_the_mean_size": 6.2, "mean_absolute_difference_in_changes_between_members_as_percent_of_their_mean_size": 4.5}, "PBEsol against r²SCAN": {"on_each_member's_sign": {"agree": 1, "disagree": 0, "too_close_to_tell": 1}, "on_each_pair's_order": {"agree": 1, "disagree": 0}, "mean_difference": -0.04, "mean_absolute_difference_as_percent_of_the_mean_size": 9.9, "mean_absolute_difference_in_changes_between_members_as_percent_of_their_mean_size": 9.0}}}, {"quantity": "shift from free Hf(NEtMe)4's C bonded to 3 H and N, in eV", "methods_and_checks": ["Plane-wave PAW DFT in VASP 6.6.1, as the difference of total energies with and without a core hole, corrected on a surface for the hole's periodic images. Each functional takes the same structure, which r²SCAN+rVV10 in our DFT code relaxed, mostly from a learned potential's proposal. Each element's binding energies are tied to one measured line, so the functionals' agreement on their size shows little, and it's their changes between members that test them. The runs have a frozen core, and on our test molecules r²SCAN's 2p shifts of Al, Si, P and S were on average 6 to 7% larger than all-electron PySCF's, by up to 0.6 eV, and some metals' were off by as large a share or more. A small shift whose initial- and final-state parts nearly cancel can be off by a larger one. A member with unlike atoms of an element gives the sort that its note names. Unless the quantity names an element, that atom can be of another element from one member to the next, as the one that binds comes first. Outside metals each face has its own zero, its vacuum level, so a change of binding energy between faces includes that of their potentials, and spectra wouldn't show it as it stands. Members can differ in their site and coverage, and their own records have the known errors."], "members": [{"member": "bare Si(100), with buckled dimers (p(2×2))", "note": "1s of C in Hf(NEtMe)4, bonded to 3 H and N; counted from free Hf(NEtMe)4's C bonded to 3 H and N (the mean of 4 such atoms, at 290.79 eV in r²SCAN, which lie from 290.73 to 290.92); its sort is unchecked against measurements", "r²SCAN": 0.1, "HSE06": 0.04, "PBEsol": 0.08}, {"member": "Si(100)-(2×1), with one OH and one H on each dimer, and every OH on the same side of the row", "note": "1s of C in Hf(NEtMe)4, bonded to 3 H and N; counted from free Hf(NEtMe)4's C bonded to 3 H and N (the mean of 4 such atoms, at 290.79 eV in r²SCAN, which lie from 290.73 to 290.92); its sort is unchecked against measurements", "PBEsol": -1.04}]}, {"quantity": "shift from free Hf(NEtMe)4's C bonded to 3 H and C, in eV", "methods_and_checks": ["Plane-wave PAW DFT in VASP 6.6.1, as the difference of total energies with and without a core hole, corrected on a surface for the hole's periodic images. Each functional takes the same structure, which r²SCAN+rVV10 in our DFT code relaxed, mostly from a learned potential's proposal. Each element's binding energies are tied to one measured line, so the functionals' agreement on their size shows little, and it's their changes between members that test them. The runs have a frozen core, and on our test molecules r²SCAN's 2p shifts of Al, Si, P and S were on average 6 to 7% larger than all-electron PySCF's, by up to 0.6 eV, and some metals' were off by as large a share or more. A small shift whose initial- and final-state parts nearly cancel can be off by a larger one. A member with unlike atoms of an element gives the sort that its note names. Unless the quantity names an element, that atom can be of another element from one member to the next, as the one that binds comes first. Outside metals each face has its own zero, its vacuum level, so a change of binding energy between faces includes that of their potentials, and spectra wouldn't show it as it stands. Members can differ in their site and coverage, and their own records have the known errors."], "members": [{"member": "bare Si(100), with buckled dimers (p(2×2))", "note": "1s of C in Hf(NEtMe)4, bonded to 3 H and C; counted from free Hf(NEtMe)4's C bonded to 3 H and C; its sort is unchecked against measurements", "r²SCAN": 0.2, "HSE06": 0.15, "PBEsol": 0.18}, {"member": "Si(100)-(2×1), with one OH and one H on each dimer, and every OH on the same side of the row", "note": "1s of C in Hf(NEtMe)4, bonded to 3 H and C; counted from free Hf(NEtMe)4's C bonded to 3 H and C; its sort is unchecked against measurements", "r²SCAN": -0.64, "HSE06": -0.64, "PBEsol": -0.63}], "agreement": {"margin": 0.1, "all methods": {"on_each_member's_sign": {"agree": 2, "disagree": 0}, "on_each_pair's_order": {"agree": 1, "disagree": 0}}, "HSE06 against r²SCAN": {"on_each_member's_sign": {"agree": 2, "disagree": 0}, "on_each_pair's_order": {"agree": 1, "disagree": 0}, "mean_difference": -0.025, "mean_absolute_difference_as_percent_of_the_mean_size": 6.0, "mean_absolute_difference_in_changes_between_members_as_percent_of_their_mean_size": 6.0}, "PBEsol against r²SCAN": {"on_each_member's_sign": {"agree": 2, "disagree": 0}, "on_each_pair's_order": {"agree": 1, "disagree": 0}, "mean_difference": -0.005, "mean_absolute_difference_as_percent_of_the_mean_size": 3.6, "mean_absolute_difference_in_changes_between_members_as_percent_of_their_mean_size": 3.6}}}]}